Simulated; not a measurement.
{"formula": "Sr3Cr2O7", "space_group": "Cmce", "property": "altermagnetism and spin splitting", "method": {"name": "r²SCAN+U (U = 1 eV on Cr)", "program": "dft", "known_error": "Its classing of a given order agreed with a second analysis for all 137 antiferromagnets in our tests, so it is as sure as the calculated order and structure."}, "notes": ["These values belong to the calculated collinear order, which may well not be the real one, and another order would have others.", "In the calculated order, spins are opposed in all of the Cr–Cr pairs at 3.84 Å and in none at 5.43 Å. The real crystal's pattern can be another.", "The remaining notes are on the crystal's structure and ground state.", "r²SCAN+U can choose the wrong magnetic order, or give one to a crystal that really has none.", "With a U, an order of the d orbitals can distort a crystal far more than it really does."], "values": {"is_altermagnet": false, "largest_spin_moment_within_a_sphere_μB": 1.63}, "structure": {"cell": {"a": 19.941, "b": 5.431, "c": 5.431}, "sites": [["Sr", "4a", 0, 0, 0], ["Sr", "8d", 0.1824, 0, 0], ["Cr", "8d", 0.4036, 0, 0], ["O", "4b", 0.5, 0, 0], ["O", "8d", 0.3083, 0, 0], ["O", "16g", 0.0952, 0.2441, 0.2558]], "relaxed_in": "r²SCAN+U (U = 1 eV on Cr)", "starting_structure": "a calculated one, made by putting other elements into a structure from the Materials Project or the Crystallography Open Database and relaxing it with the learned potential PET-OMat"}, "ground_state": {"method": "r²SCAN+U", "program": "dft", "energy_above_hull_meV_per_atom": 6, "magnetic_order": "antiferromagnetic"}, "notes_on_the_results": {"notes": ["It isn't an altermagnet, since an inversion takes one spin's atoms to the other's, which makes the two spins' bands the same at every k-point.", "The remaining notes are on the crystal's structure and ground state.", "The crystal's structure is within 0.1 Å of space group I4/mmm.", "The starting structure has space group I4/mmm with 12 atoms in the primitive cell.", "The pattern of the opposed spins is in doubt.", "In our tests on oxides of tetravalent or pentavalent Cr, so narrow a gap in r²SCAN with a U was typically a quarter of HSE06's. So it may be several times too narrow, though the only one that we could set against measurement was too wide.", "The search for the ground state also went on from the structure and moments of another calculation of this crystal, which had ended lower than its usual starts, and whose times aren't counted here. That calculation began from its own structure, in space group Cmce, which may have been a measured one."]}}